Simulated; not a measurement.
{"material": "amorphous Zr₈₃Hf₁₀Al₇ oxide", "family": "amorphous high-κ oxides", "design": {"base": "Zr", "second": "Hf", "second_percent": 10, "third": "Al", "third_percent": 7, "fourth": null, "fourth_percent": 0, "nitrogen": 0}, "nominal_atomic_percent": {"Al": 2.36, "Hf": 3.37, "O": 66.27, "Zr": 27.99}, "method": "The learned potential PET-MAD-S 1.6 cooled 6 melts of about 99 atoms (starting temperature 3700 to 4300 K) at 82 to 280 K/ps, with its pressure corrected to DFT's, to 45% of their starting temperature, and then to 300 K in a few ps. r²SCAN+rVV10 then relaxed each glass's atoms and volume at 0 K. Springs kept the hot anions from pairing. So fast a quench leaves more disorder than a real glass has, and the composition may really crystallise or unmix. VASP then calculated the cells in r²SCAN+rVV10 at one k-point, without spin. A cell counts as relaxed if no force is over 0.15 eV/Å. A learned potential proposes how the ions follow a strain or a field, and directions in which it slides are pinned. That can leave one cell's modulus a fifth too high. The moduli are Voigt's averages, an upper bound. Neighbours are counted within 1.32 times the cation's usual distance to its three nearest anions, and their means are over the cations. The mean bond length averages each kind of bond's median. The formation energy is from the elements' crystals and molecules, whose runs had their own cutoff and k-meshes, with no correction. The electrons' responses are plain r²SCAN's. The spectrum is of independent electrons on a finer mesh, with the empty bands raised by HSE06's shift. Tauc's line is fitted where α is 30,000 to 200,000 per cm, and no gap is given where it ends well below the cells' lowest transitions. The index is at 633 nm, from ε∞ in a finite field, with that spectrum's dispersion.", "check_against_measurements": {"summary": "Against measurements on dense films and bulk glasses of oxides and oxynitrides, this method's mean error, and its root-mean-square error in a change, were: density 1% low and 5% (45 cases); Young's modulus 18% low and 21% (29 cases); index 1% high and 3% (34 cases); dielectric constant κ 3% low and 37% (76 cases); Tauc gap 13% low and 23% (31 cases, and 1 with no value). Over amorphous materials of all sorts, they were 1% high and 2% for 50 bond lengths, and 1% high and 13% for 53 coordination numbers. No formation energy or thermal conductivity was compared.", "properties": {"density": {"bar": "met", "least_change_taken_as_resolved": "12%"}, "Young's modulus": {"bar": "missed, with an error in a change of 21% (23% among films), against a bar of 11% and 64% for predicting no change", "least_change_taken_as_resolved": "26%"}, "refractive index": {"bar": "missed, with an error in a change of 4.1% among films, against a bar of 3.5% and 19% for predicting no change", "least_change_taken_as_resolved": "7%"}, "dielectric constant κ": {"bar": "missed, with an error in a change of 37% (45% among films), against a bar of 15% and 90% for predicting no change", "least_change_taken_as_resolved": "57%"}, "Tauc gap": {"bar": "missed, with an error in a change of 23%, against a bar of 9% and 39% for predicting no change", "least_change_taken_as_resolved": "26%"}, "mean bond length": {"bar": "missed, with an error in a change of 2.7% among films, against a bar of 2% and 22% for predicting no change", "least_change_taken_as_resolved": "4%"}, "mean coordination number": {"bar": "missed, with an error in a change of 13% (15% among films), against a bar of 10% and 69% for predicting no change", "least_change_taken_as_resolved": "17%"}}}, "known_limit": "In the comparison with measurements, five of nine films with much La or Zr had a calculated κ of 1.6 to 1.8 times the measured one, though two of LaLuO₃ had a third too little. So a rise in κ that comes from adding either may not be real.", "density_g_per_cm3": {"mean": 5.702, "standard_error": 0.103, "cells": 6}, "youngs_modulus_gpa": {"mean": 132.51, "standard_error": 9.655, "cells": 6}, "refractive_index": {"mean": 2.157, "standard_error": 0.026, "cells": 4}, "static_dielectric_constant": {"mean": 21.208, "standard_error": 1.504, "cells": 4}, "tauc_gap_ev": {"mean": 5.086, "standard_error": 0.05, "cells": 4}, "mean_coordination": {"mean": 6.323, "standard_error": 0.083, "cells": 6}, "mean_bond_length_angstrom": {"mean": 2.108, "standard_error": 0.003, "cells": 6}, "formation_energy_ev_per_atom": {"mean": -3.633, "standard_error": 0.008, "cells": 6}, "reuss_lower_bound_on_youngs_modulus_gpa": 118.219, "neighbours": {"Al": {"O": {"number": 4.5, "median_distance_angstrom": 1.8}}, "Hf": {"O": {"number": 6.35, "median_distance_angstrom": 2.097}}, "O": {"Al": {"number": 0.159, "median_distance_angstrom": 1.8}, "Hf": {"number": 0.322, "median_distance_angstrom": 2.097}, "Zr": {"number": 2.737, "median_distance_angstrom": 2.128}}, "Zr": {"O": {"number": 6.473, "median_distance_angstrom": 2.128}}}, "spectrum": {"note": "Near and below the gap it includes the defect states that so fast a quench leaves.", "photon_energy_ev": [4.1, 4.6, 5.1, 5.6, 6.1, 6.6, 7.1, 7.6, 8.1], "epsilon_2": [0.0, 0.0, 0.029, 0.418, 1.45, 3.055, 4.705, 5.575, 5.95]}, "notes_on_the_results": {"remarks": ["3 of the 6 melts showed Bragg peaks at first, and ended amorphous only when cooled again, faster.", "HSE06's highest filled and lowest empty levels at Γ, which may be a defect's, lie 4.94, 5.17, 4.98, 5.06 eV apart in the cells. It puts the six levels on each side of the gap 1.14 eV further apart, on average, than r²SCAN does.", "Tauc's line is fitted to the cells' mean r²SCAN spectrum of independent electrons, raised by that much, where α is 30,000 to 200,000 cm⁻¹. α first reaches 10,000 cm⁻¹ at 5.30 eV and 100,000 cm⁻¹ at 5.90 eV.", "The cells' own indices are 2.192, 2.093, 2.206, 2.135, and those cells' mean density is 5.755 g/cm³."]}, "run_times": ["melt and quench on the learned potential PET-MAD-S 1.6 (with VASP's single points, to correct its pressure), 6 runs (98 to 101 atoms): 5,197 to 9,145 s each on 4 vCPUs (AMD EPYC).", "r²SCAN+rVV10 relaxation in VASP, 6 runs (98 to 101 atoms): 273 to 505 s each on 16 vCPUs (AMD EPYC, Intel Xeon).", "r²SCAN response to a field in VASP, 4 runs (98 to 101 atoms): 923 to 2,390 s each on 16 vCPUs (AMD EPYC, Intel Xeon).", "r²SCAN+rVV10 force constants in VASP, 4 runs (98 to 101 atoms): 450 to 669 s each on 16 vCPUs (AMD EPYC).", "r²SCAN+rVV10 elastic constants in VASP, 6 runs (98 to 101 atoms): 580 to 1,474 s each on 16 vCPUs (AMD EPYC, Intel Xeon).", "HSE06 levels in VASP, 4 runs (98 to 101 atoms): 183 to 241 s each on 16 vCPUs (AMD EPYC, Intel Xeon).", "r²SCAN optical spectrum in VASP, 4 runs (98 to 101 atoms): 668 to 1,100 s each on 16 vCPUs (AMD EPYC)."]}